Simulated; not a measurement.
{"reaction": "InMe2(NiPr2) → InMe2 + NiPr2", "what": "Loss of NiPr2 from (diisopropylamido)dimethylindium as a radical, in the gas", "ligands": {"Me": "methyl", "NiPr2": "diisopropylamido"}, "about": "Each species is calculated as one uncharged molecule in vacuum, in its lowest form found, whatever its form in a real solid, liquid or vapour. Molecules are chosen to fill series, and some have never been made.", "series": ["Loss of NiPr2 from MMe2(NiPr2) as a radical, in the gas", "Loss of X from InMe2X as a radical, in the gas", "Loss of NiPr2 from In(NiPr2)Z2 as a radical, in the gas"], "method": {"program": "The DFT code, in Gaussian basis sets, with all electrons and scalar relativity (X2C).", "structures": "Shapes, conformers and spins were searched with the learned potential OrbMol-v2. The lowest few of each spin were then relaxed in PBE0-D3(BJ), which also gave the harmonic vibrations. That used x2c-TZVPPall on C and H, and the energies' basis on other atoms.", "energies": "Single points on those structures, each with a search for lower electronic states, in x2c-TZVPPall (quadruple zeta from K on) with added diffuse functions, and with no counterpoise correction. Open shells are unrestricted, and so is a singlet where that lowers it. Each species has the spin that is lowest in ωB97M-V, which is the main method. ωB97M(2) is a double hybrid.", "CCSD(T)": "On restricted Hartree–Fock orbitals, in x2c-TZVPPall, plus MP2's change on going to x2c-QZVPPall with added diffuse functions. Hf to Hg instead have cc-pwCVTZ-PP and cc-pwCVQZ-PP, with core potentials. The valence is correlated, with any shells just under it, and the rest is frozen. It isn't extrapolated to a complete basis.", "thermal_terms": "An ideal gas at 1 bar, of rigid rotors with PBE0-D3(BJ)'s unscaled harmonic vibrations. The entropy of modes under about 100 cm⁻¹ is damped by Grimme's formula. Only one conformer counts, so entropies and free energies of floppy molecules are rough. All the methods share these terms, and the spin–orbit shift.", "charges_and_bond_orders": "Intrinsic charges and spin populations come from the DFT code's own form of intrinsic atomic orbitals, and bond orders are Wiberg–Mayer indices in similar orbitals.", "spin_orbit_coupling": "Its shift is that of self-consistent two-component PBE0, in a triple-zeta basis with spin–orbit core potentials on heavy atoms. A light degenerate radical has its first-order lowering instead, and a free F, Cl or Br atom has its hydride's shift plus that lowering (an atom's from the DFT code's built-in PBE atom)."}, "check_against_measurements": "This reaction counts as unchecked, as the check had too few cases like it. On 36 measured main-group bond enthalpies (nearly all to H, halogens or alkyls, and none of them to Ga or In), ωB97M-V is off by a mean of 10 kJ/mol (3.1%), and passes the marks that were set beforehand.", "check_of_the_search": "Of 139 random reactions that were searched again, with 2.5 times the effort and other random starts, 0 of 263 species and 2 of 32 saddles came out over 4 kJ/mol lower. The largest fall in a barrier was 41 kJ/mol (13%). The reaction enthalpies moved by a mean of 0.1 kJ/mol (0.04%). That leaves out 1 whose repeat hadn't ended.", "products_less_reactants": {"enthalpy_at_298_K_kJ_per_mol": {"ωB97M-V": 262.4, "PBE0-D3(BJ)": 244.9, "r²SCAN-D4": 232.0, "ωB97M(2)": 269.3, "CCSD(T)": 269.2}, "agreement": "The 5 values agree on its sign. They span 37 kJ/mol, or 14% of ωB97M-V's.", "its_parts_kJ_per_mol": {"ωB97M-V electronic energy": 273.6, "spin–orbit shift": -0.2, "PBE0-D3(BJ) zero-point energy": -12.3, "heating to 298 K": 1.3}, "PBE0-D3(BJ)_entropy_at_298_K_J_per_mol_K": 204, "ωB97M-V_Gibbs_energy_at_1_bar_kJ_per_mol": {"298 K": 202, "500 K": 159, "700 K": 117}, "D3(BJ)_dispersion's_part_of_PBE0's_value_kJ_per_mol": 20.8}, "the_broken_bond_in_PBE0-D3(BJ)": {"ligand": "NiPr2", "distances_Å": {"In–N": 2.04}, "bond_order": 0.94, "relaxed_force_constant_N_per_m": 264, "ligand's_intrinsic_charge_e": -0.32, "ligand's_Bader_charge_e": -0.55, "electronic_energy_to_part_the_unrelaxed_fragments_kJ_per_mol": 276, "their_relaxation_afterwards_kJ_per_mol": {"the rest": -4, "the ligand": -17}}, "ceilings_on_the_rate": {"method": "A rough ceiling, as no path was searched: the equilibrium constant, times the rate at which the two products would rejoin if every collision of hard spheres 5 Å across did so, and at most kT/h. A barrier to rejoining, a change of spin or the need to line up makes the real rate lower, perhaps by powers of ten. It's the forward rate alone, in the high-pressure limit, so a small molecule at a reactor's pressure can be far slower, and a surface far faster. The rates aren't checked against measurements, and an error of 10 kJ/mol changes one 8-fold at 300 °C. The methods share their entropies, whose error can be tenfold too, and isn't in the spread.", "200 °C": {"log10_of_the_rate_per_s": {"ωB97M-V": -8.5, "PBE0-D3(BJ)": -6.5, "r²SCAN-D4": -5.1, "ωB97M(2)": -9.2, "CCSD(T)": -9.2}, "spread_across_methods_in_powers_of_ten": 4.1, "in_ωB97M-V": {"set_by": "the products' parting", "ΔH_kJ_per_mol": 261, "log10_of_the_prefactor_of_exp(−ΔH/RT)_per_s": 20.3}}, "300 °C": {"log10_of_the_rate_per_s": {"ωB97M-V": -3.4, "PBE0-D3(BJ)": -1.8, "r²SCAN-D4": -0.7, "ωB97M(2)": -4.1, "CCSD(T)": -4.1}, "spread_across_methods_in_powers_of_ten": 3.4, "in_ωB97M-V": {"set_by": "the products' parting", "ΔH_kJ_per_mol": 260, "log10_of_the_prefactor_of_exp(−ΔH/RT)_per_s": 20.2}}, "400 °C": {"log10_of_the_rate_per_s": {"ωB97M-V": 0.1, "PBE0-D3(BJ)": 1.5, "r²SCAN-D4": 2.5, "ωB97M(2)": -0.4, "CCSD(T)": -0.4}, "spread_across_methods_in_powers_of_ten": 2.9, "in_ωB97M-V": {"set_by": "the products' parting", "ΔH_kJ_per_mol": 259, "log10_of_the_prefactor_of_exp(−ΔH/RT)_per_s": 20.2}}}, "species": [{"species": "InMe2(NiPr2)", "name": "(diisopropylamido)dimethylindium", "formula": "C8H20InN", "spin": "singlet", "starts_relaxed": {"by the learned potential": 32, "by DFT, until clearly higher": 2}, "in_PBE0-D3(BJ)": {"bonds_to_the_centre": [{"ligand": "Me", "count": 2, "distances_Å": {"In–C": 2.152}, "bond_order": 0.86, "relaxed_force_constant_N_per_m": 192, "ligand's_intrinsic_charge_e": -0.31}, {"ligand": "NiPr2", "count": 1, "distances_Å": {"In–N": 2.04}, "bond_order": 0.94, "relaxed_force_constant_N_per_m": 264, "ligand's_intrinsic_charge_e": -0.32}], "angles_degrees": {"C–In–C": [129], "C–In–N": [112, 119]}, "centre's_charge_e": {"intrinsic": 0.94, "Bader": 1.32}, "dipole_moment_D": 0.33, "highest_filled_level_eV": -5.62, "orbital_gap_eV": 5.09, "zero_point_energy_kJ_per_mol": 696.1, "entropy_at_298_K_J_per_mol_K": 526, "strongest_harmonic_infrared_bands_[cm⁻¹,km/mol]": [[736, 77], [1226, 130], [3037, 79], [3114, 140], [3124, 85]], "atoms_Å": "In 0.000 0.000 0.000; C 0.384 2.117 -0.052; H 1.365 2.322 -0.479; H 0.334 2.546 0.949; H -0.367 2.607 -0.675; C -0.996 -1.160 1.519; H -1.292 -0.535 2.361; H -1.887 -1.633 1.104; H -0.334 -1.948 1.883; C 0.521 0.435 -3.440; C 1.302 -0.664 -2.730; C 2.707 -0.184 -2.380; N 0.590 -1.166 -1.566; C 0.314 -2.594 -1.543; C -0.650 -3.028 -2.646; C 1.577 -3.451 -1.559; H -0.470 0.077 -3.724; H 1.039 0.778 -4.339; H 0.393 1.300 -2.783; H 1.412 -1.488 -3.444; H 3.279 -0.983 -1.906; H 3.250 0.154 -3.266; H 2.657 0.654 -1.679; H -0.189 -2.794 -0.590; H -1.578 -2.456 -2.586; H -0.221 -2.870 -3.638; H -0.892 -4.090 -2.559; H 1.329 -4.511 -1.470; H 2.234 -3.179 -0.731; H 2.136 -3.323 -2.489"}}, {"species": "InMe2", "name": "dimethylindium", "formula": "C2H6In", "spin": "doublet", "⟨S²⟩_in_ωB97M-V": 0.754, "starts_relaxed": {"by the learned potential": 16, "by DFT, until clearly higher": 1}, "in_PBE0-D3(BJ)": {"bonds_to_the_centre": [{"ligand": "Me", "count": 2, "distances_Å": {"In–C": 2.196}, "bond_order": 0.87, "relaxed_force_constant_N_per_m": 154, "ligand's_intrinsic_charge_e": -0.31}], "angles_degrees": {"C–In–C": [118]}, "centre's_charge_e": {"intrinsic": 0.63, "Bader": 0.77}, "centre's_intrinsic_spin_population": 0.71, "dipole_moment_D": 0.25, "highest_filled_level_eV": -4.88, "orbital_gap_eV": 2.68, "zero_point_energy_kJ_per_mol": 181.3, "entropy_at_298_K_J_per_mol_K": 340, "strongest_harmonic_infrared_bands_[cm⁻¹,km/mol]": [[467, 48], [718, 47], [3043, 39], [3134, 24], [3164, 14]], "atoms_Å": "In 0.000 0.000 0.000; C 1.225 0.946 -1.559; H 1.843 1.720 -1.097; H 1.878 0.186 -1.992; H 0.613 1.384 -2.345; C 0.968 -0.555 1.892; H 0.259 -0.539 2.718; H 1.372 -1.564 1.794; H 1.788 0.138 2.093"}}, {"species": "NiPr2", "name": "diisopropylaminyl radical", "formula": "C6H14N", "smiles": "CC(C)[N]C(C)C", "spin": "doublet", "⟨S²⟩_in_ωB97M-V": 0.754}], "run_times": ["search over shapes, conformers and spins, with the learned potential OrbMol-v2, 3 runs (9 to 30 atoms): 23 to 266 s each on 4 vCPUs (AMD EPYC).", "PBE0-D3(BJ) relaxations and vibrations, in the DFT code (30 atoms): 351 s on 16 vCPUs (Intel Xeon).", "single points in four functionals, with PBE0's charges and bond orders, in the DFT code (30 atoms): 171 s on 16 vCPUs (Intel Xeon).", "PBE0-D3(BJ) relaxations and vibrations, in the DFT code (9 atoms): 76 s on 4 vCPUs (AMD EPYC).", "single points in four functionals, with PBE0's charges and bond orders, in the DFT code (9 atoms): 70 s on 4 vCPUs (AMD EPYC).", "PBE0-D3(BJ) relaxations and vibrations, in the DFT code (21 atoms): 71 s on 8 vCPUs (AMD EPYC).", "single points in four functionals, with PBE0's charges and bond orders, in the DFT code (21 atoms): 65 s on 8 vCPUs (AMD EPYC).", "PBE0 single points without and with spin–orbit coupling, in the DFT code, 2 runs (21 to 30 atoms): 37 to 93 s each on 8 vCPUs (AMD EPYC).", "CCSD(T) in a triple-zeta basis, and MP2 in a quadruple-zeta one, in the DFT code (30 atoms): 39 s on one H200.", "PBE0 single points without and with spin–orbit coupling, in the DFT code (9 atoms): 22 s on 4 vCPUs (AMD EPYC).", "CCSD(T) in a triple-zeta basis, and MP2 in a quadruple-zeta one, in the DFT code (9 atoms): 49 s on 8 vCPUs (AMD EPYC).", "CCSD(T) in a triple-zeta basis, and MP2 in a quadruple-zeta one, in the DFT code, in which at least one calculation stopped for want of memory (21 atoms): 104 s on 16 vCPUs (AMD EPYC).", "CCSD(T) in a triple-zeta basis, and MP2 in a quadruple-zeta one, in the DFT code (21 atoms): 586 s on 32 vCPUs (AMD EPYC).", "PBE0-D3(BJ) single points of the two unrelaxed fragments, in the DFT code (9 atoms): 13 s on 8 vCPUs (AMD EPYC)."]}